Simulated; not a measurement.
{"formula": "ThPS", "space_group": "P4/nmm", "property": "surface energy and work function", "of": {"face": "(1 0 0)", "termination": "half a plane of ThPS, with ThPS at 1.99 Å beneath it as cut"}, "method": {"name": "r²SCAN on a slab", "program": "dft", "known_error": "In our r²SCAN tests, work functions were 0.2 eV too low on average and up to 0.7 (37 faces of 16 crystals), and five elements' mean surface energies within 21% of measurement; compounds' are untested."}, "notes": ["The surface stress is rough: in our test on one face of a metal, it went from 0.8 to 1.9 N/m with the mesh and the thickness.", "The cut leaves half of one plane on each side, and a face that ends in a whole plane can have very different values.", "The cut breaks 12.2 Th–S (2.93 Å), 9.2 Th–P (2.95 Å) and 6.1 P–P (2.81 Å) bonds per nm², for the two new faces together.", "The slab is bare and stoichiometric. A learned potential (PET-OMat) chose its cut and starting positions, from which r²SCAN relaxed it, with its middle held. A reconstruction may have been missed, and no other thickness was tried.", "The values leave out spin–orbit coupling.", "The remaining notes are on the crystal's structure and ground state.", "A real form can lie above another if it is made at high pressure or temperature. DFT can also misrank two forms, as r²SCAN puts rutile above anatase, and hcp Co above bcc."], "caution": "Some of these results are doubtful; see the notes after them.", "values": {"surface_energy_J_per_m2": 1.02, "work_function_eV": 3.23, "tensile_surface_stress_averaged_over_directions_N_per_m": 0.9, "outer_atoms_move_out_from_slab_middle_A": {"Th": -0.33, "P": 0.15, "S": -0.06}}, "structure": {"origin_choice": 2, "cell": {"a": 3.972, "c": 8.223}, "sites": [["Th", "2c", 0.25, 0.25, 0.266], ["P", "2a", 0.75, 0.25, 0], ["S", "2c", 0.25, 0.25, 0.6316]], "relaxed_in": "r²SCAN", "starting_structure": "a calculated one from the Materials Project", "slab": {"atoms": 48, "thickness_A": 15.9, "surface_cell": {"a": 7.94, "b": 9.13, "gamma": 64.2}}}, "ground_state": {"method": "r²SCAN", "program": "dft", "energy_above_hull_meV_per_atom": 30, "magnetic_order": "none"}, "notes_on_the_results": {"notes": ["Relaxing moves P atoms by up to 1.3 Å, so the values are of a face that has rearranged, and may no longer end as it was cut.", "Relaxed in a learned potential, the crystal itself gains a little by distorting, which may have lowered this surface energy by up to 0.04 J/m².", "Another cut of this face gives 1.06 J/m².", "The remaining notes are on the crystal's structure and ground state.", "Another structure of this formula, one built by analogy with a form of PaPS, in space group I4/mmm, lies 9 meV per atom below the crystal."]}, "run_times": {"this_property": ["The learned potential PET-OMat, first guess at the structure, which DFT may not use (6 atoms): 8 s on 4 vCPUs (AMD EPYC).", "The learned potential PET-OMat, screening and relaxations of candidate slabs, 3 runs (at most 112 atoms): from 49 s (1 face) to 2.0 min (12 faces) on 16 vCPUs (AMD EPYC), summing to 3.8 min.", "r²SCAN relaxation in a fixed cell, 4 runs (cell with vacuum): from 10 s (12 atoms, 100 k-points, 4 steps) to 6.6 min (48 atoms, 20 k-points, 16 steps) on 16 vCPUs (Intel Xeon), summing to 8.5 min.", "r²SCAN single point, 4 runs: from 17 s (6 atoms, 1,568 k-points) to 66 s (6 atoms, 1,596 k-points) on 4 vCPUs (Intel Xeon), summing to 2.5 min.", "r²SCAN single point, 4 runs: from 25 s (12 atoms, 714 k-points) to 4.7 min (48 atoms, 42 k-points, cell with vacuum) on 16 vCPUs (Intel Xeon), summing to 6.4 min.", "Together these used 5.2 vCPU-hours.", "These runs were for 4 cuts of its faces together."]}}